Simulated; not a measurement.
{"film": "amorphous In–Ga–Zn oxide (In:Ga:Zn = 1:1:4)", "defect": "an oxygen vacancy", "method": "Plane-wave PAW DFT in VASP 6.6.1, with the potentials In_d, Ga_d_GW, Zn, O and H, at 450 eV, in a periodic amorphous cell of about 72 metal atoms, made self-consistent at the one k-point (¼, ¼, ¼). Each run begins with a rough one in PBEsol, which in a charged cell gives a BRMIX warning, as it starts from neutral atoms. Every run is a single point at a structure that r²SCAN relaxed in our DFT code, in a cell that a learned potential had quenched. A defect's structure is a minimum from a search about one site. It needn't be the lowest there, nor its charge the stable one. The cell has one defect for about 100 O, and a uniform background cancels any charge. Its O are matched to the perfect film's by the least movement, which also names any vacant site, and a distance from the defect is from the nearest of that site and its H. r²SCAN and LAK are meta-GGAs, and HSE06 is a screened hybrid. A hyperfine coupling, as ESR or ENDOR sees it, is between the cell's one unpaired electron and a nucleus, with the atoms at rest, scalar relativity and no spin–orbit coupling. It has an isotropic (Fermi contact) part and a dipolar one, and its principal values include both. The core's polarisation is included for O, and left out for the metals. The nuclear g-factors are 5.586 for ¹H, −0.758 for ¹⁷O, 1.231 for ¹¹⁵In, 1.344 for ⁶⁹Ga and 0.350 for ⁶⁷Zn, from PySCF's table. An atom's spin is that within its own sphere, so the atoms' spins add up to less than one, and H's small sphere holds only about 37% of a neutral H atom's. The spread is the share of the atoms over which the spin lies, by the participation ratio of their spins' sizes. The pattern's standard deviation is that in field of all the ESR lines together, resolved splittings included, from the couplings of all the cell's In, Ga and H, taken as those isotopes, over all directions, at a g of 2 and in a much greater field. It isn't one line's width, and where one nucleus gives most of it, ESR may see separate lines. In, Ga and Zn count as bonded to O within 2.65, 2.35 and 2.5 Å, and to H within 2.45, 2.2 and 2.25, and H to O within 1.3.", "film's_making": "The film is modelled by 6 cubic, periodic and stoichiometric cells of 156 atoms, with no surface and no hydrogen of their own. A learned potential cooled each from a melt, at 10 K/ps from 1,900 to 700 K, at no pressure. 2 more of this film's cells were dropped for beginning to crystallise. r²SCAN relaxed the cells to zero pressure, though a cube keeps a shear stress of about 1 GPa, and aged them: it put a vacancy (neutral, and +2) or a proton at each O, or a hydride beside each metal atom, relaxed, undid that and relaxed again, and kept any form that was over 0.04 eV lower with no O–O or metal–metal bond. A wider search can still find lower ones. A sputtered or ALD film isn't made so, and its structure may differ.", "known_errors": "Such a form is almost never the stable one, and many sites have none. Of about 2,100, 99% lay over the mean of the two neighbouring charges in HSE06, and a neutral H atom by 1.7 to 3.2 eV. In eight small radicals in r²SCAN, each element's largest principal values were on average within 3% of those of PySCF with all electrons. In another, whose spin lies in a p orbital of O, r²SCAN's isotropic part there was 50% too large, and HSE06's 4%. At a Zn with spin in its d shell, the core's term that is left out can exceed the isotropic coupling. In six defects' cells in r²SCAN, four k-points moved the largest isotropic coupling by at most 3%, though in three the gap closed, so a larger cell, which wasn't tried, might not hold the electron so. LAK's and HSE06's values are at r²SCAN's structure, and would differ at their own. No second code has repeated a film.", "lab_check": "Against the largest principal values at ten nuclei, of interstitial Zn in ZnSe, H in CaF₂, muonium in MgO and the radicals ZnH, GaO and InO, HSE06's median miss was 5%, with eight within 30%, which passes our bars of 15% and three quarters. r²SCAN's was 5%, and LAK's 6%. But the only Ga and In among them, in GaO and InO, were 46 and 68% too small in HSE06, 30 and 44% in r²SCAN, and 10 and 12% in LAK. We found no measured coupling of a vacancy, or in a film.", "series": "Hyperfine couplings: oxygen vacancies in amorphous In–Ga–Zn oxide (In:Ga:Zn = 1:1:4)", "cell": {"name": "cell 4, site 133, from a later search", "atoms_with_no_defect": "In12 Ga12 Zn48 O84", "side_Å": 12.52, "film's_density_g/cm³": 5.7}, "charge": "+1", "metals_about_the_vacant_site_in_the_perfect_film": "Zn4", "atoms_within_4_Å_of_the_defect_or_described_below,_by_their_numbers_in_this_cell,_xyz_in_Å": "the vacant site: 0.00 0.00 0.00; Zn 48: -1.52 -1.03 -0.22; Zn 63: -0.41 1.53 1.07; O 110: 0.01 -1.22 -1.55; Zn 33: 1.69 -0.19 -1.06; O 106: 2.21 -1.39 0.53; O 104: -0.73 -2.81 0.59; O 124: -2.60 -0.61 1.30; Zn 56: 0.87 -2.37 1.62; O 99: 2.32 1.69 -1.15; O 138: 0.77 3.06 0.91; Zn 49: 0.45 -3.12 -1.00; Zn 64: -1.35 -0.80 -2.97; O 108: -2.85 -0.58 -1.76; O 133: -2.22 2.39 1.01; Zn 67: 0.88 3.15 -1.04; O 134: 1.14 -1.09 3.06; O 83: -0.50 1.57 3.03; In 3: 3.12 -0.23 2.04; Ga 13: -0.03 0.05 3.86; O 81: 2.97 -1.34 -2.16; O 152: -2.38 2.52 -1.86; In 11: -2.16 2.85 3.08; In 1: 2.21 3.35 2.37", "about_this_form": ["In r²SCAN this form's highest filled level lies over the conduction edge or within 0.6 eV of it, so in a larger cell the band may take its electrons."], "electrons": "one more than O²⁻, OH⁻, H⁻ and H₂ need", "spin's_spread": {"r²SCAN": 0.095, "LAK": 0.074, "HSE06": 0.065}, "atom_with_the_most_spin_in_its_sphere": {"r²SCAN": "Zn 63", "LAK": "Zn 63", "HSE06": "Zn 63"}, "nuclei,_which_are_any_H_and_the_atoms_with_the_most_spin_or_contact_density": [{"nucleus": "⁶⁷Zn of atom 63", "neighbours": "O at 1.94, 1.97 and 2.00 Å; nearest metal Zn at 2.95 Å", "from_the_defect_Å": 1.91, "in_the_perfect_film": "O at 1.89, 1.94, 2.01 and 2.03 Å; nearest metal In at 3.02 Å", "moved_from_there_Å": 0.1, "spin_in_s,_p_and_d": {"r²SCAN": "0.086 0.053 -0.008", "LAK": "0.099 0.061 -0.011", "HSE06": "0.095 0.056 -0.006"}, "isotropic_coupling_MHz": {"r²SCAN": 396, "LAK": 441, "HSE06": 426}, "principal_values_MHz": {"r²SCAN": [388, 389, 412], "LAK": [431, 432, 460], "HSE06": [416, 417, 443]}}, {"nucleus": "¹⁷O of atom 138", "neighbours_(and_how_many_O_each_metal_has)": "Zn at 1.94 Å (3 O), Zn at 1.95 Å (4 O), In at 2.07 Å (6 O), Zn at 2.17 Å (5 O)", "from_the_defect_Å": 3.28, "in_the_perfect_film": "Zn at 1.94 Å (4 O), Zn at 1.97 Å (5 O), In at 2.06 Å (6 O), Zn at 2.13 Å (5 O)", "moved_from_there_Å": 0.07, "spin_in_s,_p_and_d": {"r²SCAN": "0.005 0.027 0.000", "LAK": "0.006 0.033 0.000", "HSE06": "0.006 0.026 0.000"}, "isotropic_coupling_MHz": {"r²SCAN": -49.7, "LAK": -51.3, "HSE06": -56.3}, "principal_values_MHz": {"r²SCAN": [-44.2, -44.5, -60.4], "LAK": [-45.1, -45.5, -63.3], "HSE06": [-50.5, -51.0, -67.5]}}, {"nucleus": "¹⁷O of atom 110", "neighbours_(and_how_many_O_each_metal_has)": "Zn at 2.01 Å (4 O), Zn at 2.03 Å (4 O), Zn at 2.03 Å (4 O), Zn at 2.04 Å (4 O)", "from_the_defect_Å": 1.97, "in_the_perfect_film": "Zn at 1.98 Å (4 O), Zn at 1.98 Å (4 O), Zn at 2.04 Å (5 O), In at 2.27 Å (6 O)", "moved_from_there_Å": 1.11, "spin_in_s,_p_and_d": {"r²SCAN": "0.006 0.022 0.000", "LAK": "0.006 0.027 0.000", "HSE06": "0.006 0.019 0.000"}, "isotropic_coupling_MHz": {"r²SCAN": -50.8, "LAK": -51.4, "HSE06": -58.7}, "principal_values_MHz": {"r²SCAN": [-46.5, -46.7, -59.2], "LAK": [-46.5, -46.8, -60.7], "HSE06": [-54.4, -54.4, -67.2]}}, {"nucleus": "⁶⁷Zn of atom 48", "neighbours": "O at 1.92, 2.04, 2.08 and 2.11 Å; nearest metal Zn at 2.76 Å", "from_the_defect_Å": 1.85, "in_the_perfect_film": "O at 1.94, 1.95, 1.99 and 2.11 Å; nearest metal Zn at 2.76 Å", "moved_from_there_Å": 0.2, "spin_in_s,_p_and_d": {"r²SCAN": "0.006 0.007 0.010", "LAK": "0.004 0.007 0.012", "HSE06": "0.008 0.009 0.009"}, "isotropic_coupling_MHz": {"r²SCAN": 25.4, "LAK": 17.2, "HSE06": 32.6}, "principal_values_MHz": {"r²SCAN": [21.8, 24.7, 29.7], "LAK": [13.1, 16.2, 22.4], "HSE06": [28.8, 31.6, 37.4]}}, {"nucleus": "¹¹⁵In of atom 11", "neighbours": "O at 2.10, 2.11, 2.12, 2.12 and 2.18 Å; nearest metal Zn at 2.98 Å", "from_the_defect_Å": 4.72, "in_the_perfect_film": "O at 2.09, 2.11, 2.11, 2.12 and 2.19 Å; nearest metal Zn at 3.00 Å", "moved_from_there_Å": 0.04, "spin_in_s,_p_and_d": {"r²SCAN": "0.006 0.000 0.001", "LAK": "0.005 0.000 0.001", "HSE06": "0.006 0.000 0.001"}, "isotropic_coupling_MHz": {"r²SCAN": 173, "LAK": 144, "HSE06": 170}, "principal_values_MHz": {"r²SCAN": [172, 173, 176], "LAK": [142, 143, 146], "HSE06": [168, 169, 172]}}, {"nucleus": "¹¹⁵In of atom 1", "neighbours": "O at 2.07, 2.13, 2.17, 2.26, 2.34 and 2.35 Å; nearest metal Ga at 2.96 Å", "from_the_defect_Å": 4.66, "in_the_perfect_film": "O at 2.06, 2.13, 2.18, 2.28, 2.30 and 2.34 Å; nearest metal Ga at 2.96 Å", "moved_from_there_Å": 0.03, "spin_in_s,_p_and_d": {"r²SCAN": "0.005 0.001 0.000", "LAK": "0.004 0.001 0.000", "HSE06": "0.005 0.001 0.000"}, "isotropic_coupling_MHz": {"r²SCAN": 152, "LAK": 116, "HSE06": 154}, "principal_values_MHz": {"r²SCAN": [151, 151, 154], "LAK": [115, 115, 119], "HSE06": [153, 153, 157]}}], "ESR_pattern's_standard_deviation_mT": {"whole": {"r²SCAN": 32.9, "LAK": 24.4, "HSE06": 30.0}, "without_the_nucleus_that_adds_most": {"r²SCAN": 27.7, "LAK": 19.5, "HSE06": 24.5}}, "run_times": ["r²SCAN single point with spin, and hyperfine couplings, in VASP (155 atoms): 2,047 s on 16 vCPUs (AMD EPYC).", "LAK single point with spin, and hyperfine couplings, in VASP (155 atoms): 2,079 s on 16 vCPUs (AMD EPYC).", "HSE06 single point with spin, and hyperfine couplings, in VASP (155 atoms): 3,104 s on 32 vCPUs (AMD EPYC)."]}